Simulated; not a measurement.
{"series": "Wet etching of Si–OH at a corner of the cage Si₄O₆, whose other corners bear H, with 3 further water molecules", "what_changes": "the etchant", "about": "These values are gathered from the members' own records, and the series may have further members that aren't given here. A pair of members is compared in the methods that have both. The methods disagree on it if two put it in opposite orders, each by more than any stated margin, and it's otherwise too close to tell if one is within that margin. Signs are counted likewise. A percentage is null where the mean size is within the margin. Agreement between methods doesn't show that they're right.", "quantities": [{"quantity": "the free-energy barrier at 25 °C, in kJ/mol, as the largest rise from the separate reactants, their complex or an intermediate", "methods_and_checks": ["Each cluster is a free molecule, whose name gives the bond that breaks after a dash, or as atoms 1 and 2 of its SMILES, and one step's rate isn't a film's etch rate. The functionals' values are def2-TZVPD single points by PySCF 2.15.1, in SMD water unless another continuum is named, on B3LYP-D4's structures, which a learned potential proposed, and with B3LYP-D4's vibrations. Any CCSD(T) is Psi4 1.11's DLPNO, with MP2's correction to the basis limit and ωB97M-V's solvation. The separate reactants are the cluster alone, and the etchant with its waters, each at 1 mol/L but for water, which is pure. Every method's barrier is along the path whose top is the lowest found by ωB97M-V, though it may start from a minimum beside that path, and every method's highest free energy is on that same path, which needn't be the lowest by the other methods. These calculations missed their check against measurements. ωB97M-V's barriers are 13 kJ/mol (17%) off on average for molecules in water, and order 49 of 53 clearly different pairs rightly, but its differences are about as far off as the measured ones are large. Against films' etch rates it's 27 kJ/mol (30%) off for Si, Ge and their compounds, and 44 (54%) too low for metals' oxides. It orders only 24 of 35 clear pairs of films rightly, and wrongly makes nitride faster than silica in dilute HF, and Ge slower than Si in H₂O₂.", {"for": ["OH⁻", "water, helped by H₃PO₄"], "about": "Water's own path also runs in such a bath, so a barrier above water's doesn't mean that this etchant slows the step."}, {"for": ["HF with H₃O⁺"], "about": "The etchant's parts start together, and the cost of bringing them together from a dilute bath is left out."}], "members": [{"member": "water", "note": "Associative.", "ωB97M-V": 49.2, "PBE0-D3(BJ)": 42.8, "r²SCAN-D4": 36.3, "LC-ωPBE-D3(BJ)": 46.0, "ωB97M-V in C-PCM": 56.9}, {"member": "OH⁻", "note": "Associative.", "ωB97M-V": 64.1, "PBE0-D3(BJ)": 63.8, "r²SCAN-D4": 59.4, "LC-ωPBE-D3(BJ)": 62.6, "ωB97M-V in C-PCM": 65.8}, {"member": "HF", "note": "Associative.", "ωB97M-V": 44.8, "PBE0-D3(BJ)": 45.7, "r²SCAN-D4": 39.7, "LC-ωPBE-D3(BJ)": 46.4, "ωB97M-V in C-PCM": 50.8}, {"member": "F⁻", "note": "Associative.", "ωB97M-V": 110.3, "PBE0-D3(BJ)": 107.3, "r²SCAN-D4": 105.1, "LC-ωPBE-D3(BJ)": 116.3, "ωB97M-V in C-PCM": 111.9}, {"member": "HF₂⁻", "note": "Associative.", "ωB97M-V": 38.8, "PBE0-D3(BJ)": 44.1, "r²SCAN-D4": 34.2, "LC-ωPBE-D3(BJ)": 47.2, "ωB97M-V in C-PCM": 42.0}, {"member": "HF with H₃O⁺", "note": "Associative. Its zero leaves out the coming together of HF and H₃O⁺ from a dilute bath, whose free energy is +21 kJ/mol by ωB97M-V at 1 mol/L, from three waters round each.", "ωB97M-V": 50.2, "PBE0-D3(BJ)": 51.8, "r²SCAN-D4": 46.1, "LC-ωPBE-D3(BJ)": 52.2, "ωB97M-V in C-PCM": 67.0}, {"member": "H₃PO₄", "note": "Associative.", "ωB97M-V": 53.0, "PBE0-D3(BJ)": 50.4, "r²SCAN-D4": 48.4, "LC-ωPBE-D3(BJ)": 53.8, "ωB97M-V in C-PCM": 49.5}, {"member": "water, helped by H₃PO₄", "note": "Associative. Its record lists a doubt.", "ωB97M-V": 58.9, "LC-ωPBE-D3(BJ)": 52.0}]}, {"quantity": "the path's highest free energy above the separate reactants at 25 °C, in kJ/mol", "methods_and_checks": ["Each cluster is a free molecule, whose name gives the bond that breaks after a dash, or as atoms 1 and 2 of its SMILES, and one step's rate isn't a film's etch rate. The functionals' values are def2-TZVPD single points by PySCF 2.15.1, in SMD water unless another continuum is named, on B3LYP-D4's structures, which a learned potential proposed, and with B3LYP-D4's vibrations. Any CCSD(T) is Psi4 1.11's DLPNO, with MP2's correction to the basis limit and ωB97M-V's solvation. The separate reactants are the cluster alone, and the etchant with its waters, each at 1 mol/L but for water, which is pure. Every method's barrier is along the path whose top is the lowest found by ωB97M-V, though it may start from a minimum beside that path, and every method's highest free energy is on that same path, which needn't be the lowest by the other methods. These calculations missed their check against measurements. ωB97M-V's barriers are 13 kJ/mol (17%) off on average for molecules in water, and order 49 of 53 clearly different pairs rightly, but its differences are about as far off as the measured ones are large. Against films' etch rates it's 27 kJ/mol (30%) off for Si, Ge and their compounds, and 44 (54%) too low for metals' oxides. It orders only 24 of 35 clear pairs of films rightly, and wrongly makes nitride faster than silica in dilute HF, and Ge slower than Si in H₂O₂.", {"for": ["OH⁻", "water, helped by H₃PO₄"], "about": "Water's own path also runs in such a bath, so a barrier above water's doesn't mean that this etchant slows the step."}, {"for": ["HF with H₃O⁺"], "about": "The etchant's parts start together, and the cost of bringing them together from a dilute bath is left out."}], "members": [{"member": "water", "ωB97M-V": 49.2, "PBE0-D3(BJ)": 42.8, "r²SCAN-D4": 36.3, "LC-ωPBE-D3(BJ)": 46.0, "ωB97M-V in C-PCM": 56.9}, {"member": "OH⁻", "ωB97M-V": 28.6, "PBE0-D3(BJ)": 29.1, "r²SCAN-D4": 22.6, "LC-ωPBE-D3(BJ)": 32.7, "ωB97M-V in C-PCM": 28.4}, {"member": "HF", "ωB97M-V": 44.8, "PBE0-D3(BJ)": 45.7, "r²SCAN-D4": 39.7, "LC-ωPBE-D3(BJ)": 46.4, "ωB97M-V in C-PCM": 50.8}, {"member": "F⁻", "ωB97M-V": 108.4, "PBE0-D3(BJ)": 107.3, "r²SCAN-D4": 100.3, "LC-ωPBE-D3(BJ)": 116.3, "ωB97M-V in C-PCM": 107.9}, {"member": "HF₂⁻", "ωB97M-V": 38.8, "PBE0-D3(BJ)": 44.1, "r²SCAN-D4": 34.2, "LC-ωPBE-D3(BJ)": 47.2, "ωB97M-V in C-PCM": 42.0}, {"member": "HF with H₃O⁺", "ωB97M-V": 50.2, "PBE0-D3(BJ)": 51.8, "r²SCAN-D4": 46.1, "LC-ωPBE-D3(BJ)": 52.2, "ωB97M-V in C-PCM": 67.0}, {"member": "H₃PO₄", "ωB97M-V": 53.0, "PBE0-D3(BJ)": 50.4, "r²SCAN-D4": 48.4, "LC-ωPBE-D3(BJ)": 53.8, "ωB97M-V in C-PCM": 49.5}, {"member": "water, helped by H₃PO₄", "ωB97M-V": 58.9, "LC-ωPBE-D3(BJ)": 52.0}]}, {"quantity": "the free energy of the whole reaction with the neutral reagent, between separate molecules with no explicit water at 25 °C, in kJ/mol", "methods_and_checks": ["Each cluster is a free molecule, whose name gives the bond that breaks after a dash, or as atoms 1 and 2 of its SMILES, and one step's rate isn't a film's etch rate. The functionals' values are def2-TZVPD single points by PySCF 2.15.1, in SMD water unless another continuum is named, on B3LYP-D4's structures, which a learned potential proposed, and with B3LYP-D4's vibrations. Any CCSD(T) is Psi4 1.11's DLPNO, with MP2's correction to the basis limit and ωB97M-V's solvation. The separate reactants are the cluster alone, and the etchant with its waters, each at 1 mol/L but for water, which is pure.", "Against eight measured equilibria, ωB97M-V's net reactions are 28 kJ/mol (109%) too favourable for the four in which HF replaces a borate's OH, and 6 (47%) off on average for the rest.", {"for": ["HF"], "about": "Against the NBS tables (Wagman et al., J. Phys. Chem. Ref. Data 11, Suppl. 2, 1982), ωB97M-V in SMD hydrates a lone HF 14 kJ/mol (43%) too weakly, and a water 4 kJ/mol (16%) too strongly, which by itself makes the side with HF too high."}], "members": [{"member": "HF", "ωB97M-V": -17.4, "PBE0-D3(BJ)": -16.5, "r²SCAN-D4": -19.9, "LC-ωPBE-D3(BJ)": -15.6, "CCSD(T)": -19.1, "ωB97M-V in C-PCM": -15.6}, {"member": "H₃PO₄", "ωB97M-V": 18.0, "PBE0-D3(BJ)": 16.6, "r²SCAN-D4": 18.6, "LC-ωPBE-D3(BJ)": 14.8, "CCSD(T)": 16.4, "ωB97M-V in C-PCM": 18.1}], "agreement": {"margin": 4.0, "all methods": {"on_each_member's_sign": {"agree": 2, "disagree": 0}, "on_each_pair's_order": {"agree": 1, "disagree": 0}}, "PBE0-D3(BJ) against ωB97M-V": {"on_each_member's_sign": {"agree": 2, "disagree": 0}, "on_each_pair's_order": {"agree": 1, "disagree": 0}, "mean_difference": -0.25, "mean_absolute_difference_as_percent_of_the_mean_size": 6.5, "mean_absolute_difference_in_changes_between_members_as_percent_of_their_mean_size": 6.5}, "r²SCAN-D4 against ωB97M-V": {"on_each_member's_sign": {"agree": 2, "disagree": 0}, "on_each_pair's_order": {"agree": 1, "disagree": 0}, "mean_difference": -0.95, "mean_absolute_difference_as_percent_of_the_mean_size": 8.8, "mean_absolute_difference_in_changes_between_members_as_percent_of_their_mean_size": 8.8}, "LC-ωPBE-D3(BJ) against ωB97M-V": {"on_each_member's_sign": {"agree": 2, "disagree": 0}, "on_each_pair's_order": {"agree": 1, "disagree": 0}, "mean_difference": -0.7, "mean_absolute_difference_as_percent_of_the_mean_size": 14.1, "mean_absolute_difference_in_changes_between_members_as_percent_of_their_mean_size": 14.1}, "CCSD(T) against ωB97M-V": {"on_each_member's_sign": {"agree": 2, "disagree": 0}, "on_each_pair's_order": {"agree": 1, "disagree": 0}, "mean_difference": -1.65, "mean_absolute_difference_as_percent_of_the_mean_size": 9.3, "mean_absolute_difference_in_changes_between_members_as_percent_of_their_mean_size": 0.3}, "ωB97M-V in C-PCM against ωB97M-V": {"on_each_member's_sign": {"agree": 2, "disagree": 0}, "on_each_pair's_order": {"agree": 1, "disagree": 0}, "mean_difference": 0.95, "mean_absolute_difference_as_percent_of_the_mean_size": 5.4, "mean_absolute_difference_in_changes_between_members_as_percent_of_their_mean_size": 4.8}}}]}